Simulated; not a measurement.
{"formula": "V2CrMn", "space_group": "P4/mmm", "property": "magnetic ground state among collinear orders", "method": {"name": "r²SCAN", "program": "dft", "known_error": "On metals of V to Ni other than oxides and halides in our tests, it told rightly whether a magnet has a net moment or is an antiferromagnet in 82 of 96, made strong magnets' net moments 14% too large on average, and gave moments to 13 of 22 that have no magnetic order. Its competing phases and elements may have used any of our builds. Put on one zero, their energies agreed within 0.13 meV per atom in nine of ten, but about one magnetic run in fifty ended in another state."}, "notes": ["The moments are spins alone, and a site's is that within a sphere whose radius is about 0.4 of its atom's shortest bond.", "Moments that are too large can reverse the polarisation's sign, as they do in iron.", "r²SCAN puts the magnetic metals Cr, Fe and Co too low in energy beside many of their compounds, so one that has been made can seem unstable, most of all where that element is among its competing phases.", "In our tests r²SCAN made most magnetic metals' net moments too large, a few by over half. A weak moment can be several times too large, and even a large one may not be real."], "caution": "Some of these results are doubtful; see the notes after them.", "structure": {"cell": {"a": 2.942, "c": 5.872}, "sites": [["V", "2g", 0, 0, 0.2493], ["Cr", "1c", 0.5, 0.5, 0], ["Mn", "1d", 0.5, 0.5, 0.5]], "relaxed_in": "r²SCAN", "starting_structure": "a calculated one from the Open Quantum Materials Database"}, "values": {"magnetic_order": "ferrimagnetic", "kind_of_order_is_decided_in_this_method": true, "net_moment_μB_per_formula_unit": 0.68, "magnetisation_T": 0.15, "site_moments_μB": {"V": -1.42, "Cr": 1.77, "Mn": 2.17}, "spin_polarisation_at_fermi_level_percent": -63, "list_of_orders": [{"order": "the ground state's order (spins opposed in all of the Cr–V pairs at 2.54 Å)", "energy_meV_per_magnetic_atom": 0}, {"order": "spins opposed in half of the Cr–V pairs at 2.54 Å (0.5 to 1.3 μB on V and 0.9 μB on Cr)", "energy_meV_per_magnetic_atom": 62}, {"order": "no moments", "energy_meV_per_magnetic_atom": 98}]}, "ground_state": {"method": "r²SCAN", "program": "dft", "energy_above_hull_meV_per_atom": 6}, "notes_on_the_results": {"notes": ["By their coarse meshes of k-points, the list's energies can be several meV off.", "The polarisation is averaged over about 0.1 eV, and is negative since it favours the minority spin.", "The crystal lies 6 meV per atom above another structure of this formula, one from the Materials Project in space group Fm-3m.", "Spins are opposed in all of the Cr–V pairs at 2.54 Å and in all of the Mn–V pairs at 2.55 Å.", "This is the lowest state found from 26 collinear starts. The list's distances and energies, per V or Cr or Mn atom, are from rougher runs with fewer k-points, on the structure relaxed from parallel spins. Some spins of a parallel start turned over by themselves, so there is no relaxed parallel state to compare with."]}}